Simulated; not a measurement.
{"formula": "Sr8Rh3Ag2", "space_group": "Cmmm", "property": "electric field gradients and quadrupole couplings", "method": {"name": "r²SCAN", "program": "dft", "known_error": "In our tests on 74 crystals, 83 quadrupole couplings of various elements lay typically 10% from the measured ones, and within 25% four times in five, though small ones can be far off."}, "notes": ["The gradients are for atoms at rest. Vzz is the tensor's principal value of largest size. A coupling is the size of eQVzz/h, for the isotope's tabulated quadrupole moment Q (Stone, IAEA, INDC(NDS)-0833, 2021). A site's number counts its element's sites in the structure's order."], "caution": "Some of these results are doubtful; see the notes after them.", "structure": {"cell": {"a": 10.543, "b": 15.223, "c": 5.261}, "sites": [["Sr", "4i", 0, 0.1165, 0], ["Sr", "4i", 0, 0.3867, 0], ["Sr", "8q", 0.2437, 0.3854, 0.5], ["Rh", "2c", 0.5, 0, 0.5], ["Rh", "4g", 0.249, 0, 0], ["Ag", "4j", 0, 0.2505, 0.5]], "relaxed_in": "r²SCAN", "starting_structure": "a calculated one from the Alexandria database"}, "values": {"sites": {"Sr1": {"Vzz_1e21_V_per_m2": 2.89, "asymmetry": 0.61, "Vzz_axis": "along c", "isotope": "87Sr", "quadrupole_coupling_size_MHz": 21.3, "highest_NQR_line_MHz": 3.44}, "Sr2": {"Vzz_1e21_V_per_m2": -2.03, "asymmetry": 0.25, "Vzz_axis": "along c", "isotope": "87Sr", "quadrupole_coupling_size_MHz": 15.0, "highest_NQR_line_MHz": 2.49}, "Sr3": {"Vzz_1e21_V_per_m2": 2.33, "asymmetry": 0.56, "Vzz_axis": "towards a neighbouring Ag", "isotope": "87Sr", "quadrupole_coupling_size_MHz": 17.2, "highest_NQR_line_MHz": 2.79}, "Rh1": {"Vzz_1e21_V_per_m2": 2.0, "asymmetry": 0.88}, "Rh2": {"Vzz_1e21_V_per_m2": 0.37, "asymmetry": 0.85}, "Ag": {"Vzz_1e21_V_per_m2": -0.32, "asymmetry": 0.28}}}, "ground_state": {"method": "r²SCAN", "program": "dft", "energy_above_hull_meV_per_atom": 82, "magnetic_order": "none"}, "notes_on_the_results": {"notes": ["At Rh1, Rh2 and Ag, a coarser mesh of k-points may change the gradient by up to a quarter, or by 0.04 × 10²¹ V/m² where it is small.", "Where the asymmetry is near 1, Vzz's sign and axis say little."]}, "run_times": {"this_property": ["r²SCAN single point with electric field gradients, 2 runs (13 atoms): 10 s (240 k-points) and 30 s (432 k-points) on 16 vCPUs."]}}